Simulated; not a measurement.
{"formula": "CoInF5", "space_group": "C2/c", "property": "Bader charges", "method": {"name": "r²SCAN+U (U = 2.3 eV on Co), with Bader's analysis of the density", "program": "our DFT code", "known_error": "In our tests on over 100 crystals, our DFT code's and VASP's mean charges of an element differed by 0.01 e in the median, and by about 0.3 e at most, in perchlorates, where our DFT code's match a calculation with all the electrons."}, "notes": ["A Bader charge is not an oxidation state: in a salt it's usually smaller, and in an alloy it also counts how the atoms share the space.", "Our own script averages the atoms' charges, and gives any maximum of the density on a bond between two like atoms of a non-metal or metalloid to those atoms.", "The remaining notes are on the crystal's structure and ground state.", "In our tests on five chlorides and bromides, the gap in r²SCAN with a U was up to 1.5 eV too narrow. We have tested no fluoride, whose gap may be several eV too narrow.", "r²SCAN+U can choose the wrong magnetic order, or give one to a crystal that really has none."], "structure": {"cell": {"a": 8.71, "b": 6.543, "c": 7.299, "beta": 113.6}, "sites": [["Co", "4a", 0, 0, 0], ["In", "4e", 0, 0.4513, 0.25], ["F", "4e", 0, 0.1237, 0.25], ["F", "8f", 0.015, 0.3152, 0.9618], ["F", "8f", 0.2469, 0.0408, 0.6348]], "relaxed_in": "r²SCAN+U (U = 2.3 eV on Co)", "starting_structure": "a calculated one from the Alexandria database"}, "values": {"mean_charges_e": {"Co": 1.58, "In": 2.23, "F": -0.76}, "mean_basin_volumes_Å3": {"Co": 9.5, "In": 11.0, "F": 14.9}}, "ground_state": {"method": "r²SCAN+U", "program": "our DFT code", "energy_above_hull_meV_per_atom": 32, "magnetic_order": "antiferromagnetic"}, "run_times": {"this_property": ["Our DFT code, r²SCAN+U single point with Bader charges (28 atoms, 128 k-points, spin-polarised): 67 s on 16 vCPUs (AMD EPYC)."]}}